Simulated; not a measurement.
{"formula": "PtS2", "space_group": "P-3m1", "property": "effective masses", "method": {"name": "r²SCAN+rVV10 without spin–orbit coupling or phonons, as the bare bands' conductivity masses, averaged over each edge's carriers at 300 K", "program": "The DFT code and BoltzTraP2 26.3.1"}, "notes": ["A carrier's mass is the harmonic mean over directions.", "The distance to the next band is the least at one k-point, among the states within 0.1 eV of the edge.", "Spin–orbit coupling on its heavy atoms can change the masses markedly.", "Coordinates of k are in the reciprocal axes of the conventional cell."], "caution": "Some of these results are doubtful; see the notes after them.", "values": {"electron_mass_mₑ": 0.35, "electron_masses_by_direction_mₑ": {"in the ab plane": 0.34, "along c": 0.36}, "electron_density_of_states_mass_mₑ": 1.2, "effective_density_of_conduction_states_at_300_K_per_cm3": 3.2e+19, "conduction_bottom_at": "near k = (0, 0.28, 0.29)", "distance_to_the_next_conduction_band_eV": 0.88, "hole_mass_mₑ": 0.78, "hole_masses_by_direction_mₑ": {"in the ab plane": 0.8, "along c": 0.74}, "hole_density_of_states_mass_mₑ": 3.3, "effective_density_of_valence_states_at_300_K_per_cm3": 1.5e+20, "valence_top_at": "near k = (0, 0.17, 0.17)", "distance_to_the_next_valence_band_eV": 0.92}, "structure": {"cell": {"a": 3.552, "c": 5.128}, "sites": [["Pt", "1a", 0, 0, 0], ["S", "2d", "1/3", "2/3", 0.2391]], "relaxed_in": "r²SCAN+rVV10", "starting_structure": "a calculated one from the Open Quantum Materials Database"}, "ground_state": {"method": "r²SCAN+rVV10", "program": "dft", "energy_above_hull_meV_per_atom": 0, "magnetic_order": "none"}, "notes_on_the_results": {"notes": ["HSE06 puts the valence top at Γ, so the holes' masses may differ from these.", "The gap of these bands, 0.78 eV, is well under HSE06's with spin–orbit coupling, 1.30, so their edges may be other states than the real ones, or have other shapes.", "The remaining notes are on the crystal's structure and ground state.", "The crystal's relaxation began in space group C2/m with 3 atoms in the primitive cell, and ended within 0.03 Å of the higher symmetry of space group P-3m1.", "At its size, the gap in r²SCAN+rVV10 is typically 20 to 40% too narrow, by our tests, and can be under half the real one."], "on_the_method": {"known_error": "These bands' gap is far from HSE06's, which our tests don't cover, and a light band's mass can then be off by a factor of two or more."}}, "run_times": {"this_property": ["r²SCAN+rVV10 single point with band energies, 6 runs (3 atoms, 450 k-points): from 5 s (bands at 2 k-points) to 10 s (bands at 283 k-points) on 4 vCPUs, summing to 41 s.", "BoltzTraP2, band interpolation and Boltzmann transport (3 atoms, 3 bands, 600 irreducible k-points): 17 s on 4 vCPUs (AMD EPYC).", "Together these used 3.9 vCPU-minutes."]}}